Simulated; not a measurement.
{"formula": "Ca3Ga3TaSi2O14", "space_group": "P321", "property": "the electronic and static permittivities, Born charges and optical vibrations at Γ", "method": {"name": "the dielectric response, starting from the crystal as relaxed in r²SCANh", "program": "our DFT code", "run_in": "r²SCANh", "by_quantity": ["birefringence: r²SCANh, of the electrons alone, at long wavelengths; in size", "refractive index: r²SCANh, of the electrons alone, at long wavelengths"], "in_general": "Perturbation theory gives the electronic permittivity and, except in most magnets, the Born charges. Where it can't take the ground state's functional, another stands in. Harmonic vibrations give the ions' part. Against measurements, r²SCAN's electronic permittivity was typically 5% off (HSE06's 2%), at worst 31% high or 66% low, and the top frequency 3%. Across 120 crystals, r²SCAN's static permittivity was typically 4% off below 20, and 21% above. Our DFT code gives the electrons' response and force constants. A repeat uses VASP. Our own scripts take slopes where runs give only forces or Berry phases, impose symmetry and sum rules, find the modes, and apply Gonze and Lee's formulas.", "caveats": ["Our DFT code calculated the response to a field and the vibrations at Γ by perturbation theory in r²SCANh, for the relaxed crystal. The force constants come from a coarser k-mesh than usual, and are corrected by the change that r²SCAN shows between the two. The field's k-mesh was a little too coarse. So the response is corrected by two thirds of the change that r²SCAN shows from that mesh to a converged one, since HSE06's electronic permittivity changed by about that share in our tests."]}, "structure": {"cell": {"a": 8.09, "c": 4.969}, "sites": [["Ca", "3e", 0.4235, 0, 0], ["Ga", "3f", 0.7448, 0, 0.5], ["Ta", "1a", 0, 0, 0], ["Si", "2d", "1/3", "2/3", 0.5512], ["O", "2d", "1/3", "2/3", 0.2308], ["O", "6g", 0.0848, 0.2249, 0.2362], ["O", "6g", 0.1555, 0.6791, 0.6895]], "relaxed_in": "r²SCANh", "starting_structure": "a measured one from the Crystallography Open Database"}, "values": {"electronic_permittivity": 3.16, "static_permittivity": 22.6, "refractive_index": 1.778, "birefringence": 0.061, "lowest_optical_vibration_at_Γ_in_cm⁻¹": 48, "highest_vibration_at_Γ_without_the_longitudinal_shift_in_cm⁻¹": 1010, "highest_vibration_at_Γ_with_the_longitudinal_shift_in_cm⁻¹": 1052}, "notes_on_the_results": {"notes": ["Our DFT code calculated the response to a field and the vibrations at Γ by perturbation theory in r²SCANh, for the relaxed crystal. The force constants come from a coarser k-mesh than usual, and are corrected by the change that r²SCAN shows between the two. The field's k-mesh was a little too coarse. So the response is corrected by two thirds of the change that r²SCAN shows from that mesh to a converged one, since HSE06's electronic permittivity changed by about that share in our tests. Uncorrected, its mean is 3.14.", "Electronic permittivity ε∞, with the ions held: 3.09 in the plane of a and b and 3.31 along c, with a mean of 3.16. Well below the gap and above the vibrations, the mean gives a refractive index of 1.778, and the birefringence is 0.061, with the higher index for a field along c.", "Born charges in e, as means over directions, with their range over an element's sites: Ca +2.47, Ga +2.97, Ta +5.76, Si +3.10, O −2.18 to −1.81.", "Static permittivity, with the ions free and the cell held: 19.9 in the plane of a and b and 28.1 along c, with a mean of 22.6. Of the 19.5 that the ions add to the mean, 7.05 comes from the vibration at 72 cm⁻¹ (kinetic energy 76% Ca and 17% O) and 5.43 from that at 48 cm⁻¹ (76% O and 17% Ca). The polar vibrations' mean frequency, weighted by what each adds and taken over inverse squares, is 71 cm⁻¹.", "Optical vibrations at Γ, without the longitudinal shift, run from 48 to 1010 cm⁻¹, and number 66. The lowest one's kinetic energy is 76% O and 17% Ca, and the highest one's 57% O and 43% Si. With the field that a long polar wave brings, the highest frequency in any direction is 1052 cm⁻¹."]}, "run_times": {"this_calculation": ["Our DFT code, r²SCANh DFPT Γ-point phonons with their ground state (23 atoms, 16 k-points): 20 min on 16 vCPUs (AMD EPYC).", "Our DFT code, r²SCAN DFPT Γ-point phonons with their ground state, 2 runs (23 atoms): 4.5 min (16 k-points) and 7.2 min (36 k-points) on 16 vCPUs (Intel Xeon).", "Our DFT code, r²SCANh single point (23 atoms, 9 k-points): 16 s on 16 vCPUs (AMD EPYC).", "Our DFT code, r²SCANh DFPT permittivity and Born charges with their ground state (23 atoms, 9 k-points): 95 s on 16 vCPUs (AMD EPYC).", "Our DFT code, r²SCAN DFPT permittivity and Born charges with their ground state (23 atoms, 9 k-points): 92 s on 4 vCPUs (Intel Xeon).", "Our DFT code, r²SCAN DFPT permittivity and Born charges with their ground state (23 atoms, 36 k-points, 6×6×6 k-mesh for the field's response in a reduced basis): 2.0 min on 16 vCPUs (AMD EPYC).", "Together these used 9.6 vCPU-hours."]}}